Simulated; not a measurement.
{"formula": "FeNiGe4", "space_group": "I4/mcm", "property": "electric field gradients and quadrupole couplings", "method": {"name": "r²SCAN", "program": "our DFT code", "known_error": "In our tests on 74 crystals, none a known magnet or with a U, 83 quadrupole couplings lay typically 10% from the measured ones, but small ones can be far off, and in four salts with nearly degenerate d orbitals Fe's Mössbauer splittings were mostly 1.6 to 3 times too large."}, "notes": ["The gradients are for atoms at rest. Vzz is the tensor's principal value of largest size. A coupling is the size of eQVzz/h, for the isotope's tabulated quadrupole moment Q (Stone, IAEA, INDC(NDS)-0833, 2021).", "The gradient at Ni is less sure than the known error says. In our repeats of gradients over 0.3 × 10²¹ V/m² that passed our other checks, our DFT code's and VASP's sizes differed by over a quarter at 17 of 48 sites of Ni and 12 of 44 of Ir, against 4% of all others.", "The gradients are those of the magnetic state, whose order, uneven filling of the orbitals or slight distortion can give a site a gradient or an asymmetry that the structure's symmetry forbids. Where it makes a site's atoms differ, the largest is given. An NQR line leaves out the hyperfine field of that order, which would split it.", "The remaining notes are on the crystal's structure and ground state.", "r²SCAN puts the magnetic metals Cr, Fe and Co too low in energy beside many of their compounds, so one that has been made can seem unstable, most of all where that element is among its competing phases.", "r²SCAN can give a metal moments that are too large, or that the real one lacks, and can choose the wrong order."], "caution": "Some of these results are doubtful; see the notes after them.", "structure": {"cell": {"a": 5.777, "c": 10.377}, "sites": [["Fe", "4a", 0, 0, 0.25], ["Ni", "4c", 0, 0, 0], ["Ge", "16l", 0.1564, 0.6564, 0.1283]], "relaxed_in": "r²SCAN", "starting_structure": "a calculated one from the Alexandria database"}, "values": {"sites": {"Fe": {"Vzz_1e21_V_per_m2": 2.15, "asymmetry": 0.0}, "Ni": {"Vzz_1e21_V_per_m2": -2.39, "asymmetry": 0.0, "isotope": "61Ni", "quadrupole_coupling_size_MHz": 9.36, "highest_NQR_line_MHz": 4.68}, "Ge": {"Vzz_1e21_V_per_m2": 5.0, "asymmetry": 0.79, "Vzz_axis": "at 71° to its shortest bond (to Fe)", "isotope": "73Ge", "quadrupole_coupling_size_MHz": 23.7, "highest_NQR_line_MHz": 3.74}}}, "ground_state": {"method": "r²SCAN", "program": "our DFT code", "energy_above_hull_meV_per_atom": 178, "magnetic_order": "antiferromagnetic"}, "notes_on_the_results": {"notes": ["By Löwdin's projections, Ge's p orbital along the axis of Vzz holds 0.85 electrons, and the two across it 0.94 each on average. These counts move charge from anions to cations, so they compare only between sites with like neighbours, and to about 0.03 electron. In our tests an imbalance of under 0.2 electron followed the gradient poorly.", "At Fe and Ni, a coarser mesh of k-points may change the gradient by up to a quarter, or by 0.04 × 10²¹ V/m² where it is small."]}, "run_times": {"this_property": ["Our DFT code, r²SCAN single point with electric field gradients, 2 runs (12 atoms, spin-polarised): 63 s (600 k-points) and 1.7 min (1,024 k-points) on 16 vCPUs (Intel Xeon).", "Our DFT code, r²SCAN single point (12 atoms, 600 k-points, spin-polarised): 60 s on 16 vCPUs (Intel Xeon).", "Together these used 61 vCPU-minutes."]}}